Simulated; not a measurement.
{"formula": "WCo3Ni4", "space_group": "I4/mmm", "property": "Bader charges", "method": {"name": "r²SCAN, with Bader's analysis of the density", "program": "our DFT code", "known_error": "In our tests on over 100 crystals, our DFT code's and VASP's mean charges of an element differed by 0.01 e in the median, and by about 0.3 e at most, in perchlorates, where our DFT code's match a calculation with all the electrons."}, "notes": ["Sites are numbered by element in the order of the structure's list, and are given only where an element's atoms differ by 0.05 e or more.", "A Bader charge is not an oxidation state: in a salt it's usually smaller, and in an alloy it also counts how the atoms share the space.", "Our own script averages the atoms' charges, and gives any maximum of the density on a bond between two like atoms of a non-metal or metalloid to those atoms.", "Electrons between the atoms, as in an electride, count as an atom's unless the density has a maximum there.", "The values leave out spin–orbit coupling.", "The remaining notes are on the crystal's structure and ground state.", "r²SCAN puts the magnetic metals Cr, Fe and Co too low in energy beside many of their compounds, so one that has been made can seem unstable, most of all where that element is among its competing phases.", "r²SCAN can give a metal moments that are too large, or that the real one lacks, and can choose the wrong order."], "values": {"mean_charges_e": {"W": 0.78, "Co": 0.03, "Ni": -0.22}, "charges_of_unlike_sites_e": {"Co1": -0.21, "Co2": 0.16}, "mean_basin_volumes_Å3": {"W": 13.2, "Co": 10.8, "Ni": 11.0}}, "structure": {"cell": {"a": 3.484, "c": 14.738}, "sites": [["W", "2a", 0, 0, 0], ["Co", "2b", 0, 0, 0.5], ["Co", "4e", 0, 0, 0.2524], ["Ni", "8g", 0, 0.5, 0.1262]], "relaxed_in": "r²SCAN", "starting_structure": "a calculated one from the Alexandria database"}, "ground_state": {"method": "r²SCAN", "program": "our DFT code", "energy_above_hull_meV_per_atom": 90, "magnetic_order": "ferromagnetic"}, "run_times": {"this_property": ["Our DFT code, r²SCAN single point with Bader charges (8 atoms, 1,125 k-points, spin-polarised): 2.2 min on 4 vCPUs (Intel Xeon)."]}}